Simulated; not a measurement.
{"formula": "Ba3Y(BO3)3", "space_group": "R-3", "property": "refractive index and optical absorption", "method": {"name": "r²SCAN by independent particles, moved to HSE06's gap, without excitons, local fields, phonons or spin–orbit coupling", "program": "dft", "known_error": "In our tests on 54 crystals with direct gaps over 1.2 eV, it missed the refractive index measured below the gap by 3% on average, while Abbe numbers were about a quarter too high, and absorption near the edge was often only half the measured."}, "notes": ["The onsets share the error of HSE06's gap. In our tests on 19 crystals other than halides to which it gave over 6 eV, HSE06 missed the measured gap, mostly an edge of absorption, by 0.65 eV on average, and was usually too narrow.", "The remaining notes are on the crystal's structure and ground state.", "The gap in r²SCAN is typically 20 to 30% too narrow, by our tests."], "caution": "The crystal's structure or ground state is in some doubt; see the notes after the results.", "structure": {"cell": {"a": 12.906, "c": 9.58}, "sites": [["Ba", "18f", 0.04, 0.4687, 0.3088], ["Y", "3a", 0, 0, 0], ["Y", "3b", 0, 0, 0.5], ["B", "18f", 0.0573, 0.1936, 0.2357], ["O", "18f", 0.0081, 0.2595, 0.1882], ["O", "18f", 0.0396, 0.8825, 0.1455], ["O", "18f", 0.0524, 0.1662, 0.3766]], "relaxed_in": "r²SCAN", "starting_structure": "a calculated one from the Materials Cloud three-dimensional crystals database, as copied in the data set Massive Atomic Diversity"}, "values": {"refractive_index_at_long_wavelengths": 1.75, "electronic_permittivity": 3.08, "refractive_index_at_589_nm": 1.77, "refractive_index_at_589_nm_by_polarisation": {"across c": 1.77, "along c": 1.78}, "birefringence_at_long_wavelengths": 0.008, "birefringence_at_589_nm": 0.008, "abbe_number": 57, "onset_of_direct_absorption_at_1_per_μm_eV": 6.69, "onset_above_band_gap_eV": 0.21, "onset_of_direct_absorption_at_10_per_μm_eV": 7.03, "direct_absorption_at_589_nm_per_μm": 0, "efficiency_of_an_ideal_solar_cell_0.5_μm_thick_by_direct_absorption_percent": 0.0}, "ground_state": {"method": "r²SCAN", "program": "dft", "energy_above_hull_meV_per_atom": 6, "magnetic_order": "none"}, "notes_on_the_results": {"notes": ["Every transition is moved up by 1.07 eV, which makes the least direct gap 6.50 eV, as in HSE06. The band gap in HSE06 is 6.47 eV, and without phonons nothing is absorbed between the two.", "The transition across r²SCAN's least direct gap, at Γ, is weak: its Kane energy 2|p|²/m is 0.10 eV, as a mean over polarisations (0.05 across c and 0.21 along c). Several states lie at each end, and the Kane energy is summed over those at one end. The first transition at that point whose mean Kane energy is 1 eV or more lies 0.77 eV higher.", "Some polarisation reaches 1 per μm at 6.59 eV, and at 6.70 eV all of them do, a spread of 0.12 eV. By axis, it is first reached at 6.70 eV across c and 6.59 eV along c.", "Up to 14 eV, the mean ε₂, smoothed, has a peak of 4.3 at 10.2 eV.", "The remaining notes are on the crystal's structure and ground state.", "The crystal lies 6 meV per atom above another structure of this formula, one from the Materials Project in space group P6_3cm."]}, "run_times": {"this_property": ["HSE06 single point with band energies (32 atoms, 3×3×3 k-mesh, bands at 1 k-point): 28 s on 16 vCPUs (AMD EPYC).", "r²SCAN single point with independent-particle optics, 2 runs (32 atoms, 54 k-points): 14 s (1 k-point for the optics, 101 empty bands) and 7.5 min (138 empty bands) on 16 vCPUs (AMD EPYC).", "Together these used 2.2 vCPU-hours."]}}